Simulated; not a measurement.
{"material": "amorphous As₂₇Ge₁₈Se₅₅", "family": "infrared chalcogenide glasses", "design": {"base": "Se", "second": "Ge", "second_percent": 18, "third": "As", "third_percent": 27, "fourth": null, "fourth_percent": 0}, "nominal_atomic_percent": {"As": 27.0, "Ge": 18.0, "Se": 55.0}, "method": "One cell of this glass, which learned potentials quenched from the melt and DFT then relaxed. One cell's values scatter about the glass's. The melts were cooled under a load, which was chosen to bring six trial glasses near their measured densities. So fast a quench leaves more disorder than a real glass has, and the composition may really crystallise or unmix. VASP then calculated the cells in r²SCAN+rVV10 at one k-point, without spin. A cell counts as relaxed if no force is over 0.15 eV/Å. A learned potential proposes how the ions follow a strain or a field, and directions in which it slides are pinned. That can leave one cell's modulus a fifth too high. The moduli are Voigt's averages, an upper bound. Neighbours are counted within 0.4 Å of the sum of their covalent radii but not across four-membered rings, and their means are over the atoms. The mean bond length averages each kind of bond's median. The formation energy is from the elements' crystals and molecules, whose runs had their own cutoff and k-meshes, with no correction. The electrons' responses are plain r²SCAN's. The spectrum is of independent electrons on a finer mesh, with the empty bands raised by HSE06's shift. Tauc's line is fitted where α is 100,000 to 400,000 per cm. The index is at 1550 nm, from that spectrum alone. The index leaves out the defects' absorption, below the Tauc gap or under 0.25 eV in r²SCAN. A nearly gapless cell's index can be a fifth from the others'.", "check_against_measurements": {"summary": "Against measurements on chalcogenide films and glasses, this method's mean error, and its root-mean-square error in a change, were: density 3% low and 4% (32 cases, and 1 with no value); Young's modulus 14% low and 20% (32 cases); index 7% high and 11% (18 cases); dielectric constant κ 4% high and 24% (8 cases, and 2 with no value); Tauc gap 22% low and 29% (27 cases). Over amorphous materials of all sorts, they were 1% high and 2% for 50 bond lengths, and 1% high and 13% for 53 coordination numbers. Between like materials the Tauc gap did no better than predicting no change. There were too few cases to judge dielectric constant κ. No formation energy or thermal conductivity was compared.", "properties": {"density": {"bar": "met", "least_change_taken_as_resolved": "10%"}, "Young's modulus": {"bar": "missed, with an error in a change of 20%, against a bar of 13% and 44% for predicting no change", "least_change_taken_as_resolved": "22%"}, "refractive index": {"bar": "missed, with an error in a change of 11%, against a bar of 3.5% and 22% for predicting no change", "least_change_taken_as_resolved": "13%"}, "mean bond length": {"bar": "missed, with an error in a change of 2.7% among films, against a bar of 2% and 22% for predicting no change", "least_change_taken_as_resolved": "4%"}, "mean coordination number": {"bar": "missed, with an error in a change of 13% (15% among films), against a bar of 10% and 69% for predicting no change", "least_change_taken_as_resolved": "17%"}}, "failed": {"Tauc gap, between like materials": "an error in a change of 29%, against a bar of 9% and 24% for predicting no change"}}, "atoms_in_the_cell": {"As": 28, "Ge": 18, "Se": 56}, "density_g_per_cm3": 4.363, "youngs_modulus_gpa": 19.941, "mean_coordination": 2.647, "mean_bond_length_angstrom": 2.422, "formation_energy_ev_per_atom": -0.095, "static_dielectric_constant": 11.08, "refractive_index": 2.82, "tauc_gap_ev": 1.436, "bulk_modulus_gpa": 14.044, "shear_modulus_gpa": 7.892, "electronic_dielectric_constant": 7.523, "hse06_gap_between_levels_at_gamma_ev": 1.208, "failures": [], "structure_from_the_learned_potential": {"cubic_cell_side_angstrom": 14.301, "positions_angstrom": {"As": [[11.762, 6.646, 13.898], [13.875, 12.912, 7.024], [4.192, 9.762, 7.615], [8.581, 9.493, 1.177], [11.851, 8.766, 4.213], [2.973, 11.919, 8.261], [14.188, 8.793, 3.424], [7.964, 7.099, 1.265], [6.947, 4.404, 9.621], [13.931, 7.132, 6.741], [7.996, 13.573, 14.147], [14.229, 0.839, 5.974], [12.725, 4.29, 11.413], [7.565, 8.705, 12.113], [10.314, 0.003, 13.71], [1.306, 0.242, 4.006], [13.261, 5.723, 8.641], [8.654, 11.928, 5.838], [7.446, 2.308, 8.381], [4.307, 5.275, 4.436], [10.347, 9.684, 9.4], [7.982, 12.406, 2.248], [0.476, 2.932, 11.075], [2.889, 10.797, 10.471], [6.606, 10.041, 13.986], [13.925, 5.875, 12.899], [10.848, 12.01, 0.208], [1.084, 5.412, 5.676]], "Ge": [[1.843, 1.242, 13.418], [7.017, 5.072, 6.004], [9.364, 1.578, 10.778], [7.543, 1.748, 1.937], [8.866, 4.256, 3.114], [11.624, 10.255, 6.187], [4.163, 3.736, 11.661], [4.855, 6.407, 12.993], [2.864, 8.524, 1.258], [2.05, 11.236, 3.963], [11.537, 7.857, 11.743], [0.469, 2.887, 2.129], [13.993, 9.736, 13.149], [0.404, 6.353, 3.514], [6.366, 12.206, 7.947], [0.088, 13.477, 1.335], [0.348, 2.911, 8.633], [0.951, 13.703, 10.108]], "Se": [[10.598, 13.944, 11.372], [7.052, 1.13, 10.477], [10.373, 12.785, 2.478], [9.85, 2.375, 2.05], [3.114, 13.173, 4.857], [1.768, 1.522, 7.353], [6.159, 10.104, 9.011], [2.218, 2.468, 3.691], [7.618, 9.913, 3.293], [11.861, 6.796, 5.582], [6.249, 11.68, 5.624], [2.619, 8.782, 9.149], [5.213, 3.553, 5.956], [9.463, 3.266, 12.472], [8.548, 13.045, 8.018], [6.635, 3.904, 2.373], [12.671, 8.508, 0.724], [13.228, 4.651, 2.574], [1.005, 9.715, 5.465], [11.096, 10.177, 11.732], [7.051, 0.023, 3.498], [13.064, 13.974, 9.014], [9.905, 6.28, 2.451], [9.092, 4.047, 5.466], [2.193, 6.332, 1.935], [12.742, 3.633, 7.463], [6.261, 6.729, 4.481], [3.64, 1.393, 11.9], [14.21, 11.874, 3.043], [11.775, 12.633, 5.855], [12.535, 9.821, 8.35], [7.246, 6.188, 8.06], [14.15, 0.764, 12.094], [1.285, 5.123, 9.002], [3.787, 10.158, 2.763], [13.148, 1.136, 1.914], [10.247, 7.268, 9.834], [3.07, 6.741, 5.858], [2.124, 9.627, 13.651], [13.946, 7.693, 11.268], [9.858, 2.352, 8.603], [13.184, 12.386, 13.869], [5.531, 7.789, 11.225], [5.948, 4.291, 13.117], [7.376, 12.001, 12.543], [8.522, 6.782, 13.216], [11.681, 3.07, 13.197], [9.293, 9.682, 6.454], [2.763, 5.621, 12.197], [4.602, 3.877, 9.335], [4.621, 13.625, 8.626], [1.557, 3.38, 0.075], [5.063, 7.548, 0.767], [0.59, 11.351, 10.886], [6.577, 1.168, 14.128], [2.301, 13.713, 0.533]]}}, "structure_relaxed_by_dft": {"cubic_cell_side_angstrom": 14.388, "positions_angstrom": {"As": [[11.807, 6.613, 13.908], [13.913, 12.997, 7.119], [4.303, 9.816, 7.7], [8.712, 9.53, 1.176], [11.862, 8.821, 4.249], [3.023, 11.93, 8.287], [14.184, 8.829, 3.372], [8.026, 7.155, 1.231], [7.008, 4.38, 9.653], [14.018, 7.212, 6.768], [8.063, 13.662, 14.245], [14.282, 0.822, 6.02], [12.819, 4.263, 11.438], [7.599, 8.785, 12.171], [10.38, 0.02, 13.813], [1.282, 0.252, 4.031], [13.338, 5.765, 8.655], [8.734, 11.96, 5.921], [7.508, 2.282, 8.4], [4.3, 5.305, 4.46], [10.41, 9.785, 9.458], [8.094, 12.412, 2.269], [0.531, 2.964, 11.09], [2.932, 10.875, 10.533], [6.724, 10.122, 14.102], [13.988, 5.9, 12.925], [10.945, 12.101, 0.184], [1.04, 5.476, 5.666]], "Ge": [[1.845, 1.291, 13.527], [7.035, 5.134, 6.061], [9.435, 1.635, 10.903], [7.599, 1.734, 1.921], [8.89, 4.253, 3.164], [11.704, 10.297, 6.251], [4.235, 3.786, 11.79], [4.868, 6.478, 13.145], [2.854, 8.548, 1.241], [1.995, 11.33, 3.944], [11.585, 7.89, 11.789], [0.426, 2.925, 2.178], [14.086, 9.742, 13.171], [0.349, 6.41, 3.497], [6.443, 12.278, 8.056], [0.031, 13.586, 1.31], [0.402, 2.928, 8.646], [0.956, 13.825, 10.147]], "Se": [[10.67, 14.079, 11.454], [7.127, 1.167, 10.543], [10.581, 12.761, 2.489], [9.903, 2.361, 2.129], [3.107, 13.247, 4.852], [1.76, 1.439, 7.385], [6.261, 10.179, 9.141], [2.187, 2.501, 3.747], [7.696, 9.984, 3.291], [11.911, 6.866, 5.642], [6.327, 11.704, 5.732], [2.648, 8.868, 9.175], [5.226, 3.626, 6.035], [9.616, 3.331, 12.605], [8.641, 13.109, 8.089], [6.66, 3.861, 2.442], [12.72, 8.493, 0.672], [13.259, 4.705, 2.569], [0.909, 9.78, 5.41], [11.15, 10.215, 11.818], [7.11, 14.316, 3.441], [13.093, 14.11, 9.085], [9.908, 6.303, 2.491], [9.127, 4.128, 5.542], [2.132, 6.371, 1.925], [12.877, 3.64, 7.473], [6.275, 6.749, 4.489], [3.664, 1.45, 12.032], [14.247, 12.07, 3.114], [11.839, 12.686, 5.899], [12.627, 9.904, 8.428], [7.29, 6.212, 8.138], [14.268, 0.801, 12.161], [1.284, 5.181, 9.052], [3.711, 10.284, 2.679], [13.217, 1.146, 2.008], [10.254, 7.367, 9.873], [3.037, 6.826, 5.803], [2.164, 9.487, 13.631], [14.003, 7.723, 11.304], [9.919, 2.387, 8.709], [13.286, 12.446, 13.942], [5.528, 7.855, 11.367], [6.05, 4.399, 13.2], [7.557, 12.018, 12.652], [8.635, 6.898, 13.251], [11.848, 3.038, 13.265], [9.374, 9.703, 6.552], [2.809, 5.648, 12.312], [4.641, 3.851, 9.448], [4.645, 13.684, 8.634], [1.461, 3.422, 0.089], [5.07, 7.584, 0.857], [0.618, 11.459, 10.925], [6.705, 1.235, 14.15], [2.274, 13.86, 0.591]]}}, "run_times": ["melt and quench on a learned NEP in LAMMPS, and an anneal on PET-MAD-S 1.6, 6 runs (98 to 102 atoms): 1,129 to 1,376 s each on 4 vCPUs (AMD EPYC).", "r²SCAN+rVV10 relaxation in VASP, 6 runs (98 to 102 atoms): 308 to 1,547 s each on 16 vCPUs (AMD EPYC, Intel Xeon).", "r²SCAN response to a field in VASP, 4 runs (98 to 102 atoms): 961 to 1,937 s each on 16 vCPUs (AMD EPYC, Intel Xeon).", "r²SCAN+rVV10 force constants in VASP, 4 runs (98 to 102 atoms): 464 to 714 s each on 16 vCPUs (AMD EPYC, Intel Xeon).", "r²SCAN+rVV10 elastic constants in VASP, 6 runs (98 to 102 atoms): 746 to 1,053 s each on 16 vCPUs (AMD EPYC, Intel Xeon).", "HSE06 levels in VASP, 4 runs (98 to 102 atoms): 167 to 250 s each on 16 vCPUs (AMD EPYC, Intel Xeon).", "r²SCAN optical spectrum in VASP, 4 runs (98 to 102 atoms): 385 to 699 s each on 16 vCPUs (AMD EPYC, Intel Xeon)."]}